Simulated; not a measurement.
{"formula": "Zn2In", "space_group": "Fd-3m", "property": "optical response and colour of a metal", "method": {"name": "r²SCAN", "program": "dft", "known_error": "In our tests on 21 metals, its reflectance near 633 nm missed the measured one by 4 percentage points in the median, but by 19 to 28 in copper, TiN and AuAl₂, and in an earlier test by 38 in VN."}, "notes": ["The spectrum is that of independent particles, without local fields or spin–orbit coupling. The free electrons' damping isn't calculated, but taken as 0.1 eV. The transitions between bands are smeared by 0.1 eV, and their lifetimes, which would smooth peaks and dips, are left out.", "A reflectance is a flat surface's at normal incidence, and the colour is that of its mirror reflection in daylight. They and ε are means over polarisations. The film is free-standing and has that mean ε, and the sunlight is AM1.5G. The sphere is far smaller than the wavelength, and a value for a range is a mean over photon energy.", "The lowest plasmon is taken as the first energy at which ε₁ rises through zero with an ε₂ under 2, or under 5 if that zero is sharp. The strongest peak of energy loss can lie far higher. Over 8 eV ε₁ often grazes zero, so the plasmon can be many eV wide, and another zero could have counted. Its energy hasn't been tested against measurement."], "structure": {"origin_choice": 2, "cell": {"a": 7.568}, "sites": [["Zn", "16c", 0, 0, 0], ["In", "8b", 0.375, 0.375, 0.375]], "relaxed_in": "r²SCAN", "starting_structure": "a calculated one from the Open Quantum Materials Database"}, "values": {"unscreened_plasma_energy_of_free_electrons_eV": 10.92, "lowest_plasmon_eV": 11.67, "interband_onset_eV": null, "reflectance_percent": {"450 nm": 94, "550 nm": 95, "633 nm": 95, "650 nm": 95}, "permittivity_at_633_nm": {"ε1": -48, "ε2": 8.6}, "interband_ε2": {"0.5 eV": 172, "0.75 eV": 139, "1 eV": 47, "1.25 eV": 28, "1.5 eV": 17, "2 eV": 6.7, "3 eV": 2.5, "5 eV": 0.66}, "plasmonic_quality_−ε1/ε2_at_633_nm": 5.6, "colour_CIELAB": {"L*": 98, "a*": 0, "b*": 0, "C*": 1}, "sunlight_absorbed_by_an_opaque_piece_percent": 5, "daylight_through_a_10_nm_film_percent": 14, "absorption_of_a_small_sphere_in_water_um2_per_um3": {"400 to 700 nm": 1.8, "700 to 1350 nm": 0.4}, "mean_interband_ε2_from_800_to_2500_nm": 79}, "ground_state": {"method": "r²SCAN", "program": "dft", "energy_above_hull_meV_per_atom": 104, "magnetic_order": "none"}, "notes_on_the_results": {"notes": ["With the transitions between bands, the lowest plasmon lies at 11.67 eV, where the mean ε₁ rises through zero and ε₂, with the free electrons' part, is 0.44.", "Up to 8 eV, the mean ε₂ of the transitions between bands has a local peak of 215 at 0.6 eV. It is already over 1 at 0.3 eV, the lowest energy that is looked at, so no onset is given. But it falls under 1 higher up. Counting only energies below 5 eV, it stays there longest from 4.32 eV, and that stretch lasts up to 21 eV, as far as is looked. A clear window, in which it stays under 1 just above the plasmon, is looked for only where the plasmon lies under 5 eV.", "The absorption of a small sphere of it in water has no strong, clear peak between 0.5 and 5 eV, but rises to 47 μm² per μm³ by 5 eV. The sphere's plasmon needs ε₁ near −3.5 and a small ε₂.", "The remaining notes are on the crystal's structure and ground state.", "Another structure of this formula, one from Alexandria in space group P6_3/mmc, lies 22 meV per atom below the crystal."]}, "run_times": {"this_property": ["r²SCAN single point with independent-particle optics (6 atoms, 8×8×8 k-mesh, 73 bands, k·p interpolation between the k-points): 47 s on 4 vCPUs (Intel Xeon)."]}}